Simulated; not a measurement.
{"formula": "ZnInCl5", "space_group": "C2/c", "property": "relaxed structure and formation energy", "method": {"name": "r²SCAN+rVV10", "program": "dft"}, "notes": ["A learned potential took the relaxation's first steps, and DFT finished it. No distortion of lower symmetry was looked for, except any that an order of spins or orbitals brings, so the crystal may be unstable against one.", "The hull is built from a list of measured and predicted phases of these elements, in the same method. Most of those were relaxed by a learned potential and then loosely by DFT, which in a few left the potential's cell as it was.", "A label such as Cl1 counts that element's sites, in the structure's order.", "The formation energy is relative to hcp Zn, fcc In and Cl₂ molecules.", "Our list of phases has no other structure of this formula, so none was compared.", "The gap of a halide in r²SCAN+rVV10 is typically 25 to 35% too narrow, by our tests."], "values": {"formation_energy_eV_per_atom": -1.376, "energy_above_hull_meV_per_atom": 69, "cohesive_energy_eV_per_atom": 2.93, "band_gap_eV": 3.02, "gap_is_direct": false, "least_direct_gap_eV": 3.03, "density_g_per_cm3": 3.25, "volume_Å3_per_atom": 26.1, "magnetic_order": "none", "dimensions_of_bonding": 3, "is_polar": false, "nearest_neighbours_Å": {"Zn–Cl": 2.24, "In–Cl": 2.5}, "neighbours": {"Zn": "4 Cl (2 at 2.24 and 2 at 2.30 Å) [ZnCl₄ tetrahedron, angles 94 to 126°]", "In": "6 Cl (2 at 2.50, 2 at 2.54 and 2 at 2.55 Å) [InCl₆ octahedron, angles 84 to 96°]", "Cl1": "2 In at 2.55 Å (146° apart)", "Cl2": "1 Zn at 2.30 Å and 1 In at 2.50 Å (Zn–Cl–In 125°)", "Cl3": "1 Zn at 2.24 Å and 1 In at 2.54 Å (Zn–Cl–In 126°)"}, "lowest_mixture_of_other_formulas": [{"formula": "InCl3", "space_group": "C2/m", "share_of_atoms": 0.571, "formation_energy_eV_per_atom": -1.461, "structure_is_by_analogy": true}, {"formula": "ZnCl2", "space_group": "P4_2/nmc", "share_of_atoms": 0.429, "formation_energy_eV_per_atom": -1.424, "structure_is_from": "the Materials Project"}], "energy_above_that_mixture_meV_per_atom": 69}, "structure": {"cell": {"a": 9.552, "b": 9.119, "c": 9.581, "beta": 118.86}, "sites": [["Zn", "4e", 0, 0.1324, 0.25], ["In", "4c", 0.25, 0.25, 0], ["Cl", "4e", 0, 0.6678, 0.25], ["Cl", "8f", 0.1131, 0.3047, 0.1596], ["Cl", "8f", 0.1783, 0.02, 0.474]], "relaxed_in": "r²SCAN+rVV10", "before_relaxation": {"source": "a calculated one from the Alexandria database", "space_group": "C2/c", "cell": {"a": 9.734, "b": 9.778, "c": 9.629, "beta": 119.07}, "sites": [["Zn", "4e", 0, 0.118, 0.25], ["In", "4c", 0.25, 0.25, 0], ["Cl", "4e", 0, 0.6677, 0.25], ["Cl", "8f", 0.113, 0.285, 0.1632], ["Cl", "8f", 0.1851, 0.0073, 0.4681]]}}, "notes_on_the_results": {"notes": ["Through its 4 Cl, Zn shares corners with 4 In. Through its 6 Cl, In shares corners with 4 Zn and 2 In (In–Cl–In 146°).", "No moments survive from a start with parallel spins.", "The band gap is indirect, from the zone-boundary point k = (0.5, 0.5, −0.5) to Γ. The least direct gap lies at Γ. Here k is in the reciprocal axes of the conventional cell."], "on_the_method": {"known_error": "On compounds with a large volume per atom in our tests, it missed measured formation enthalpies by 0.06 eV per atom and volumes by 1.7% on average. Its competing phases and elements may have used any of our builds. Put on one zero, their energies agreed within 0.13 meV per atom in nine of ten, but about one magnetic run in fifty ended in another state."}}, "run_times": {"relaxation_and_ground_state": ["The learned potential PET-MAD, first guess at the structure, which DFT may not use (14 atoms): 9 s on 4 vCPUs (AMD EPYC).", "r²SCAN+rVV10 single point (14 atoms, 30 k-points, spin-polarised): 22 s on 4 vCPUs (Intel Xeon).", "r²SCAN+rVV10 single point (14 atoms, 128 k-points): 11 s on 16 vCPUs (Intel Xeon).", "r²SCAN+rVV10 relaxation (14 atoms, 30 k-points, 6 steps): 15 s on 16 vCPUs (Intel Xeon).", "r²SCAN+rVV10 single point with band energies, 2 runs (14 atoms, 30 k-points): 11 s (bands at 27 k-points) and 15 s (bands at 72 k-points) on 16 vCPUs (Intel Xeon).", "r²SCAN+rVV10 single point with band energies (14 atoms, 30 k-points, bands at 15 k-points): 13 s on 4 vCPUs (Intel Xeon).", "Together these used 17 vCPU-minutes."]}}